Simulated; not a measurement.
{"formula": "LaIrGe3", "space_group": "I4mm", "property": "surface energy and work function", "of": {"face": "(0 0 1)", "terminations": ["half a plane of Ge, with 2 Ge at 1.60 Å beneath it as cut", "half a plane of Ge, with La at 0.79 Å beneath it as cut"]}, "method": {"name": "r²SCAN on a slab", "program": "dft", "known_error": "In our r²SCAN tests, work functions were 0.2 eV too low on average and up to 0.7 (37 faces of 16 crystals), and five elements' mean surface energies within 21% of measurement; compounds' are untested."}, "notes": ["The surface stress is rough: in our test on one face of a metal, it went from 0.8 to 1.9 N/m with the mesh and the thickness.", "The cut leaves half of one plane on each side, and a face that ends in a whole plane can have very different values.", "The cut breaks 30.3 La–Ge (3.24 to 3.26 Å), 10.1 Ge–Ge (2.74 Å), 5.0 La–Ir (3.43 Å) and 2.5 Ir–Ge (2.41 Å) bonds per nm², for the two new faces together.", "The slab's two sides differ, so its energy and stress are their means, and any pair of numbers is in the order of the terminations.", "The slab is bare and stoichiometric. A learned potential (PET-OMat) chose its cut and starting positions, from which r²SCAN relaxed it, with its middle held. A reconstruction may have been missed, and no other thickness was tried.", "The values leave out spin–orbit coupling."], "values": {"mean_surface_energy_J_per_m2": 1.55, "work_function_eV": [4.91, 3.89], "mean_tensile_surface_stress_averaged_over_directions_N_per_m": 1.4, "outer_atoms_move_out_from_slab_middle_A": [{"Ge": -0.07}, {"Ge": 0.03}]}, "structure": {"cell": {"a": 4.452, "c": 10.092}, "sites": [["La", "2a", 0, 0, 0], ["Ir", "2a", 0, 0, 0.3397], ["Ge", "2a", 0, 0, 0.5781], ["Ge", "4b", 0, 0.5, 0.2365]], "relaxed_in": "r²SCAN", "starting_structure": "a calculated one from the Materials Project", "slab": {"atoms": 30, "thickness_A": 15.1, "surface_cell": {"a": 6.3, "b": 6.3, "gamma": 90.0}}}, "ground_state": {"method": "r²SCAN", "program": "dft", "energy_above_hull_meV_per_atom": 0, "magnetic_order": "none"}, "notes_on_the_results": {"notes": ["Another cut of this face gives 1.57 J/m², as the mean of its two sides."]}, "run_times": {"this_property": ["The learned potential PET-OMat, first guess at the structure, which DFT may not use (5 atoms): 11 s on 4 vCPUs (AMD EPYC).", "The learned potential PET-OMat, screening and relaxations of candidate slabs, 3 runs (at most 112 atoms): from 27 s (1 face) to 1.9 min (12 faces) on 16 vCPUs (AMD EPYC), summing to 3.1 min.", "r²SCAN relaxation in a fixed cell, 5 runs (cell with vacuum): from 16 s (15 atoms, 81 k-points, 5 steps) to 2.5 min (40 atoms, 35 k-points, 7 steps) on 16 vCPUs (AMD EPYC), summing to 6.3 min.", "r²SCAN single point, 6 runs: from 27 s (10 atoms, 1,053 k-points) to 2.7 min (40 atoms, 70 k-points, cell with vacuum) on 16 vCPUs (AMD EPYC), summing to 7.2 min.", "r²SCAN single point, 4 runs: from 27 s (5 atoms, 13×13×13 k-mesh) to 2.1 min (5 atoms, 2,340 k-points) on 4 vCPUs, summing to 5.4 min.", "Together these used 4.8 vCPU-hours.", "These runs were for 5 cuts of its faces together."]}}